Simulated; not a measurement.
{"film": "Ni2Si", "face": "δ-Ni₂Si(100)", "precursor": "Ni(dmap)2", "co_reactants": ["SiH3N(CH3)2"], "abbreviations": {"Hdmap": "1-dimethylamino-2-propanol, C5H13NO", "dmap": "1-dimethylamino-2-propoxide, C5H12NO"}, "about": "A calculated cycle of thermal atomic layer deposition (ALD), in growth on one face of the film itself, so it says nothing of nucleation on another material. Its values are calculated, and use a measurement only where they say so. The precursor and the process may never have been tried, and volatility wasn't calculated. * marks an adsorbed species, (g) a gas and (s) a solid. Formulas show which atoms are joined, and no multiple bonds.", "caveat": "In rev-vdW-DF2's tests of this slab with Cl, CO and an adatom, a finer k-mesh than the energies' moved an energy of adsorption by up to 0.007 eV (0.5%), a wider cell (where the site was the same) by 0.009 eV (0.7%), and more held layers by 0.07 eV (5.0%), where the percentages are of those energies' mean size. The film is taken to be this form of the crystal, though it may grow in another, or be amorphous.", "series": ["Thermal ALD on δ-Ni₂Si(100) with SiH3N(CH3)2, in which the metal's precursor changes", "Thermal ALD on δ-Ni₂Si(100) from Ni(dmap)2, in which the co-reactant changes", "Thermal ALD from Ni(dmap)2 and SiH3N(CH3)2, in which the film or its face changes"], "conditions": "Ni(dmap)2 at 10 Pa for 2 s, then SiH3N(CH3)2 at 100 Pa for 10 s, each followed by 5 s in vacuum.", "method": {"slab": "The slab was cut from the crystal at rev-vdW-DF2's lattice (a = 5.016, b = 3.715, c = 7.040 Å), and is 6.9 Å thick, with its lowest 44% of atoms held and Ni outermost. In rev-vdW-DF2 it had the lowest surface energy, by only 1 to 3%, of 57 endings of 9 low-index faces that aren't polar, each in its smallest cell, at chemical potentials midway between those of the film's equilibria with its two neighbouring solids.", "dft": "Plane-wave PAW DFT in our DFT code. Each adsorbed fragment and each step was calculated alone on a slab about 11 to 14 Å wide. Learned potentials proposed poses and paths, and rev-vdW-DF2 gave the structures and the adsorbates' harmonic vibrations. r²SCAN+rVV10, optB88-vdW and RPBE are single points on those. optB88-vdW is close kin to rev-vdW-DF2, so their agreement shows little. RPBE has no dispersion, and can leave a molecule unbound on those structures, which acts as a false barrier to its landing, so its kinetics means little for bulky precursors.", "network": "The steps were listed by rule: the loss of each ligand, the scissions of small fragments, chosen transfers of H and of ligands, and the ways to volatile products. A step outside that list may be faster. A metal complex or silane that any of our cycles doses is taken only in the pose in which it lands, even where a step makes it on the face. Some have a form that is lower by 0.2 to about 2 eV, so such a step can be far too slow. A larger ligand breaks down only by the one or two routes that a rough search with the learned potential PET-MAD found easiest, and takes H in one order. That choice matters: for one Ru precursor, adding other cycles' carbon fragments cut the growth 7 to 600 times, and the precursor's own deposition thousands of times.", "rates": "Harmonic transition-state theory, on the adsorbates' own modes less a saddle's lowest, with those under 50 cm⁻¹ raised to that, and ideal gases with their full entropy. There's no tunnelling, and equivalent paths count once. Diffusion and a molecule's landing in its adsorbed state are assumed to have no barrier. An atom joins or leaves a solid, with no barrier, as a bare adatom. On a flat face a lone one usually lies well above the solid, so the last ligand may leave more easily at a real step or island. A metal atom can also do so with one of the face's O, as at a kink, and in a further run with one halogen. Either can give etching, which may or may not be real. Where DFT's layers of a compound film's own elements, or of Al or Zn, gather into islands, atoms also pass straight between those and the solids, which can speed etching as well as growth, though a step's values are a lone adatom's. Other atoms first have to leave theirs.", "simulation": "Our own mean-field rate equations, with 15 sites a nm² and nothing fitted to measurements, ran from the clean face for up to 100 cycles. Residues can go on building up for thousands, so even a growth that isn't marked as still changing may later fall, or stop. By-products never return, one with a metal, Si or B but no C or H leaves no faster than its vapour pressure in that functional allows (where it isn't also a reactant, and the calculated solids and 100 Pa of O2 can make it up; RPBE's is often many powers of ten above the others', and can give false etching), and the face keeps its structure. In a cycle, residues stay on top and block the face, and a solid that their chemical potentials favour is only noted. The precursor was also run by itself, on the steps that all its cycles on this face share, and once more with its metal's carbides, nitrides, oxides and phosphides free to grow and one atomic layer of the film within reach. Any carbon of its own can also become graphite, with no barrier, in a third such run, and in no other. In those three its own O, and its N except on a nitride, are crowded as its other fragments are. No other solid has a surface of its own, so the model can miss the growth of an oxide that ends a real window. The cycles ended sooner only where they repeated exactly, or were very slow to integrate. Any others are marked as still changing if their deposit varied by over 5% plus 0.005 atoms a nm² in the last 30, unless they swing. A swing's mean can depend on the time steps. The metal and each calculated compound of the film's two elements can grow, with no barrier to nucleation or to mixing, though a bare metal atom reaches a compound only through its pure solid, and one atomic layer of the earlier film can react in each cycle, or in the whole of a reactant's run by itself. Many windows rest on that depth. Si or B that nothing takes up stays adsorbed, so its dose limits itself by assumption. Bare foreign adatoms that are under 1e-20 a site name no solid, unless the face also holds islands of them, or bare carbon chains.", "crowding": "A fragment's binding weakens as in DFT's layers of it, or of one with the same two or more atoms other than H, and steeply beyond the densest, which a small cell can make too sharp for a large ligand. Any other, and NH3, is raised by the layer's spreading pressure times its van der Waals footprint, and if it's volatile by at most its binding. Any attraction in DFT's layers is left out, unless single atoms gather into islands. A gas with a calculated vapour pressure counts as volatile above 1e-4 Pa, a sharp switch that can itself start or stop the growth. Only this cycle's own layers lend their curves, so another cycle on this face may crowd the same fragment differently. A molecule that may lie on top of the layer takes almost no room, so one that evaporates slowly can pile up past a layer. A metal complex's saddle is raised as its reactants are, and any other by the mean of its two sides. There are no hydrogen bonds between unlike species, so NH3 and H2O are hindered too much. In 5678 of our rev-vdW-DF2 calculations of a fragment or a saddle in a layer of another, made after this rule was chosen, the mean rise was 0.52 eV, and 0.80 eV by this rule, whose mean error was 0.50 eV (77% of the rises' mean size). 40% of those layers were of O, CO, Cl or F, and 75% on pure metals. A full layer can jam, since a step's products need their whole size in it, which can give a false lack of growth. Growth can be very sensitive to those sizes: making one residue 7% smaller cut one cycle's a hundredfold, and giving fragments that differ only in H their own sizes, in place of one, moved some onsets by over 200 K, in several functionals alike. The model also assumes that H crowds only H, that bare metal atoms crowd only each other, that a co-reactant's own O, N, halogen, Si, B, Al or Zn species crowd only each other (but for O beside a halide or oxide precursor), and that all the rest crowd each other. In DFT's layers those groups do crowd each other. The assumption stands in for a real layer's defects and for reactions on top of it, so the groups' amounts can add up to more than a real face holds. One further run has a single group. Where a layer was calculated in two cells, and its lone fragment binds more strongly in the wider one than in the narrower, that gain is left out, as is any smaller repulsion."}, "checks_against_measurements": ["This model missed our pass mark against published processes (70% of each outcome right, and temperatures within 50 K, better than guessing their median and 75% in order). So did an earlier version, whose cases guided its changes. It ran at its own doses, on flat faces, and is fitted to no case, but wasn't built blind to any. Growth counted, self-limited or not, at any temperature that the paper tried, unless one foreign solid stayed favoured. The figures are rev-vdW-DF2's. Its new cases are too few for a pass. Of 6 processes that grew the metal, it grew it in 3, but all of those are just old cases with one more dose. In 6 that grew an oxide or a nitride, it grew no metal, but nothing else either. For 7 precursors, its temperatures of decomposition were a mean 219 K from the published ones (42% of the absolute temperature; +162 K with its sign), or 120 K (23%; +40 K) if their carbon can become graphite, against 85 K for guessing their median. Many of the published ones are only upper bounds, and one is disputed. On the old cases, which are no test of the changes, it grew the metal in 19 of the 24 that did (RPBE in 4, and rev-vdW-DF2 in 2 if every adsorbate crowds every other), and wrongly in 3 of the 11 that didn't. It was off by 78 K (16%; +58 K) in 18 lowest reported temperatures of growth, against 47 K for guessing, and by 267 K (50%; +255 K) in 8 of decomposition, or 126 K (24%; +37 K) with graphite, against 86 K. Temperatures outside 50 to 650 °C count as those ends, and without graphite 9 of the 15 precursors didn't decompose below 650 °C. Most of the processes that grew the metal burn the ligands of Ru, Rh or Ir, and none confirms the model's growth from a chloride, or of a silicide or an aluminide.", "Against the tabulated enthalpies of 26 whole reactions of 12 precursors (halides, carbonyls and RuO₄), for each molecule of precursor, the mean absolute error was 1.57 eV (47% of the mean size) in rev-vdW-DF2, 1.59 (47%) in r²SCAN+rVV10, 1.94 (57%) in optB88-vdW and 1.76 (52%) in RPBE. Every one was too far uphill in every method, so the methods' spread doesn't show this error. VASP repeated three of them in all but RPBE, and was a further 0.05 to 0.36 eV uphill (2% to 13% of the error). In rev-vdW-DF2, 93 differences between them of over 0.3 eV (5.1 on average) were 15% off, and 95% had the right sign. So rev-vdW-DF2 missed our pass mark (0.5 eV and 15%). For 3 that burn two precursors' ligands, the mean absolute error was 5.53 eV (8.9% of the mean size) in rev-vdW-DF2, 4.46 (7.1%) in r²SCAN+rVV10, 5.67 (9.1%) in optB88-vdW and 4.88 (7.8%) in RPBE. So rev-vdW-DF2 missed our pass mark (the same).", "Against 15 barriers of small molecules on Ru, Rh, Ir and NiAl, derived from measurements (three are those of functionals that match molecular beams, one of them RPBE), the mean absolute error was 0.41 eV (46% of the mean size) in rev-vdW-DF2, 0.50 (55%) in r²SCAN+rVV10, 0.35 (39%) in optB88-vdW and 0.16 (18%) in RPBE. On average rev-vdW-DF2 put the 7 from the gas 0.56 eV (77%) too low, the 5 splittings on the surface 0.29 eV (31%) too low and the 3 recombinations 0.28 eV (22%) too high. In rev-vdW-DF2, 29 differences between them of over 0.2 eV (0.87 on average) were 58% off, and 86% had the right sign. So rev-vdW-DF2 missed our pass mark (0.2 eV and 25%, with differences under 50% off and 85% right in sign). RPBE met it. Trends between faces are barely tested. No measured case had a halogen, a precursor or a large ligand, or was on Mo or a silicide.", "Against 9 binding energies of H, O and small molecules on Ru, Rh and Ir, derived from measurements, the mean absolute error was 0.33 eV (29% of the mean size) in rev-vdW-DF2, 0.49 (43%) in r²SCAN+rVV10, 0.33 (29%) in optB88-vdW and 0.29 (25%) in RPBE. In rev-vdW-DF2, all of them were too strong. RPBE's error is mostly that of NH₃ and two alkanes, which it binds too weakly or not at all. In rev-vdW-DF2, 7 differences between them of over 0.2 eV (0.61 on average) were 25% off, and 100% had the right sign. So rev-vdW-DF2 missed our pass mark (0.2 eV and 25%, with differences under 50% off and 85% right in sign). Trends between faces are barely tested. No measured case had a halogen, a precursor or a large ligand, or was on Mo or a compound."], "this_network": {"fragments": 115, "steps": {"with a saddle": 169, "with no saddle on their lowest proposed path": 2, "with an estimated top": 1}, "layers": 21}, "how_steps_are_given": "Each functional's list is the reaction energy and the barrier (electronic, in eV), and log10 of the rate constant per second at 200, 300 and 400 °C. All are for the bare face, and count from reactants that lie apart, so crowding changes them. A rate is the constant times each reactant's coverage, and a landing's is for one site at its dose's pressure. The bonds and the prefactor are rev-vdW-DF2's, and the prefactor goes with the electronic barrier at 300 °C. The lists of fastest steps rank only scissions, chosen transfers and desorption, and not additions or most other reverse steps, which may be faster.", "cycle": {"simulation": "rev-vdW-DF2's at 400 °C", "outcome": "no growth of Ni2Si, with solid C favoured", "route": "A closed route for one unit of film, which doesn't run at any useful rate. It's pieced together from the commonest steps in any of that simulation's cycles, with a preference for taking up a co-reactant and for ordinary by-products.", "net": {"reaction": "2 Ni(dmap)2(g) + SiH3N(CH3)2(g) → Ni2Si(s) + 4 CH3N(CH3)CH2C(CH3)O(g) + CH3NCH2(g) + 4 H2(g)", "electronic energy, and free energy at 200, 300 and 400 °C with each gas at 1 bar, in eV": {"rev-vdW-DF2": [1.71, -4.15, -5.18, -6.22], "r²SCAN+rVV10": [2.64, -3.23, -4.26, -5.3], "optB88-vdW": [2.14, -3.72, -4.76, -5.8], "RPBE": [-0.03, -5.89, -6.93, -7.96]}, "agreement": "The functionals agree on the sign at 300 °C, where they differ by up to 2.67 eV, or 51% of its mean size.", "by_other_methods": {"about": "Enthalpy at 298 K, partly from measurement. The gases and the solid's free atoms are in each method, in Gaussians, with rev-vdW-DF2's vibrations. The atoms condense by their elements' measured enthalpies of sublimation (CRC Handbook, 2000), and a compound forms from its elements in rev-vdW-DF2. It has no spin–orbit coupling, whose lowering of a heavy atom would put deposition further downhill. No rate or simulation uses it. Against the tabulated enthalpies of 12 reductions of gaseous halides and oxides by H₂, the mean absolute error was 0.46 eV (20% of the mean size) in ωB97M-V, 0.55 (23%) in ωB97M(2) and 0.35 (15%) in CCSD(T). So ωB97M-V missed our pass mark (0.5 eV and 15%). On the 26 reactions by which the slabs' methods were checked, the mean absolute error was 0.72 eV (21% of the mean size) in ωB97M-V, 0.85 (25%) in ωB97M(2) and 0.32 (9.4%) in CCSD(T). On the 3 that burn ligands, the mean absolute error was 1.68 eV (2.7% of the mean size) in ωB97M-V, 1.68 (2.7%) in ωB97M(2) and 0.32 (2.1%) in CCSD(T) (on the 1 that gave a value). No scored case had Rh or Ir. The double hybrid ωB97M(2) can break down on Ni and Co complexes: it gives 4.0 eV for Ni(CO)4 → Ni + 4 CO, over twice CCSD(T)'s 1.9. No scored case had Co.", "enthalpy_at_25_°C_eV": {"CCSD(T)": 2.37, "ωB97M-V": 0.96, "ωB97M(2)": 2.88}}}, "doses": [{"dose": "Ni(dmap)2", "sum": "2 Ni(dmap)2(g) + Si* → Ni2Si(s) + 4 CH3N(CH3)CH2C(CH3)O(g) + 2 H2(g)", "steps": [{"step": "Ni(dmap)2(g) → Ni(dmap)2*", "times": "2", "rev-vdW-DF2": [-2.64, 0.0, 3.7, 3.7, 3.6], "r²SCAN+rVV10": [-3.05, 0.0, 3.7, 3.7, 3.6], "optB88-vdW": [-2.81, 0.0, 3.7, 3.7, 3.6], "RPBE": [-0.37, 0.0, 1.3, 0.8, 0.5]}, {"step": "Ni(dmap)2* → Ni(dmap)* + dmap*", "times": "2", "note": "Its top is the highest of several saddles.", "rev-vdW-DF2": [-1.8, 0.43, 9.4, 10.1, 10.6], "r²SCAN+rVV10": [-1.67, 0.63, 7.2, 8.3, 9.1], "optB88-vdW": [-1.76, 0.52, 8.4, 9.3, 10.0], "RPBE": [-1.87, 0.52, 8.4, 9.3, 10.0], "bonds_at_the_saddle": "Ni–O 3.12 Å", "log10_prefactor": 13.9}, {"step": "Ni(dmap)* → Ni(CH3N(CH3)CH2C(CH3)O)* + H*", "times": "2", "rev-vdW-DF2": [0.35, 0.81, 6.6, 7.9, 8.8], "r²SCAN+rVV10": [0.28, 0.79, 6.8, 8.1, 8.9], "optB88-vdW": [0.5, 0.89, 5.8, 7.2, 8.2], "RPBE": [0.46, 0.84, 6.3, 7.6, 8.6], "bonds_at_the_saddle": "C–H 1.93 Å", "log10_prefactor": 15.0}, {"step": "Ni(CH3N(CH3)CH2C(CH3)O)* → Ni* + CH3N(CH3)CH2C(CH3)O*", "times": "2", "note": "Its lowest proposed path had no saddle. Any further barrier is the height of a pose on that path over the lowest one.", "rev-vdW-DF2": [0.07, 0.4, 8.3, 9.1, 9.6], "r²SCAN+rVV10": [0.12, 0.49, 7.3, 8.2, 8.9], "optB88-vdW": [0.05, 0.35, 8.8, 9.5, 9.9], "RPBE": [0.02, 0.27, 9.7, 10.2, 10.5], "log10_prefactor": 12.6}, {"step": "dmap* → CH3N(CH3)CH2C(CH3)O* + H*", "times": "2", "rev-vdW-DF2": [0.53, 1.1, 2.9, 4.7, 6.0], "r²SCAN+rVV10": [0.53, 1.14, 2.5, 4.4, 5.8], "optB88-vdW": [0.61, 1.17, 2.2, 4.1, 5.5], "RPBE": [0.43, 1.19, 2.0, 4.0, 5.4], "bonds_at_the_saddle": "C–H 1.65 Å", "log10_prefactor": 14.4}, {"step": "CH3N(CH3)CH2C(CH3)O* → CH3N(CH3)CH2C(CH3)O(g)", "times": "4", "rev-vdW-DF2": [2.02, 2.02, -0.7, 2.9, 5.3], "r²SCAN+rVV10": [2.35, 2.35, -4.2, 0.0, 2.9], "optB88-vdW": [2.06, 2.06, -1.1, 2.5, 5.0], "RPBE": [0.53, 0.53, 13.0, 13.1, 13.1], "log10_prefactor": 20.6}, {"step": "2 H* → H2*", "times": "2", "rev-vdW-DF2": [-0.04, 0.4, 9.3, 10.1, 10.7], "r²SCAN+rVV10": [-0.05, 0.37, 9.7, 10.4, 10.9], "optB88-vdW": [-0.09, 0.4, 9.4, 10.2, 10.7], "RPBE": [-0.01, 0.47, 8.7, 9.6, 10.2], "bonds_at_the_saddle": "H–H 1.59 Å", "log10_prefactor": 13.7}, {"step": "H2* → H2(g)", "times": "2", "rev-vdW-DF2": [0.58, 0.58, 9.0, 9.9, 10.6], "r²SCAN+rVV10": [0.73, 0.73, 7.4, 8.6, 9.5], "optB88-vdW": [0.52, 0.52, 9.7, 10.5, 11.1], "RPBE": [0.37, 0.37, 11.2, 11.7, 12.1], "log10_prefactor": 15.0}, {"step": "Ni* → Ni(s)", "times": "2", "reaction_energy_eV": {"rev-vdW-DF2": -0.06, "r²SCAN+rVV10": -0.2, "optB88-vdW": -0.02, "RPBE": 0.08}}, {"step": "2 Ni(s) + Si* → Ni2Si(s)", "reaction_energy_eV": {"rev-vdW-DF2": -1.16, "r²SCAN+rVV10": -1.23, "optB88-vdW": -1.06, "RPBE": -1.04}}]}, {"dose": "SiH3N(CH3)2", "sum": "SiH3N(CH3)2(g) → CH3NCH2(g) + 2 H2(g) + Si*", "steps": [{"step": "SiH3N(CH3)2(g) → SiH3N(CH3)2*", "rev-vdW-DF2": [-2.26, 0.0, 5.0, 4.9, 4.9], "r²SCAN+rVV10": [-2.56, 0.0, 5.0, 4.9, 4.9], "optB88-vdW": [-2.16, 0.0, 5.0, 4.9, 4.9], "RPBE": [-1.14, 0.0, 5.0, 4.9, 4.9]}, {"step": "SiH3N(CH3)2* → SiH2N(CH3)2* + H*", "rev-vdW-DF2": [-0.45, 0.16, 12.8, 13.0, 13.1], "r²SCAN+rVV10": [-0.59, 0.13, 13.0, 13.1, 13.1], "optB88-vdW": [-0.29, 0.18, 12.6, 12.8, 13.0], "RPBE": [-0.5, 0.07, 13.0, 13.1, 13.1], "bonds_at_the_saddle": "Si–H 2.03 Å", "log10_prefactor": 14.4}, {"step": "SiH2N(CH3)2* → SiHN(CH3)2* + H*", "rev-vdW-DF2": [0.24, 0.25, 11.1, 11.5, 11.8], "r²SCAN+rVV10": [0.31, 0.31, 10.3, 11.0, 11.4], "optB88-vdW": [0.25, 0.27, 10.9, 11.4, 11.7], "RPBE": [0.19, 0.21, 11.6, 11.9, 12.2], "bonds_at_the_saddle": "Si–H 2.30 Å", "log10_prefactor": 13.8}, {"step": "SiHN(CH3)2* → SiN(CH3)2* + H*", "rev-vdW-DF2": [0.23, 0.27, 10.9, 11.4, 11.7], "r²SCAN+rVV10": [0.28, 0.32, 10.4, 11.0, 11.4], "optB88-vdW": [0.25, 0.3, 10.6, 11.1, 11.5], "RPBE": [0.18, 0.22, 11.4, 11.8, 12.1], "bonds_at_the_saddle": "Si–H 2.37 Å", "log10_prefactor": 13.8}, {"step": "SiN(CH3)2* → N(CH3)2* + Si*", "rev-vdW-DF2": [0.08, 0.84, 3.6, 5.1, 6.2], "r²SCAN+rVV10": [0.2, 0.92, 2.7, 4.3, 5.5], "optB88-vdW": [0.08, 0.84, 3.6, 5.1, 6.1], "RPBE": [0.29, 1.18, -0.1, 2.0, 3.6], "bonds_at_the_saddle": "N–Si 2.71 Å", "log10_prefactor": 12.5}, {"step": "N(CH3)2* → CH3NCH2* + H*", "rev-vdW-DF2": [0.38, 0.81, 6.6, 7.8, 8.7], "r²SCAN+rVV10": [0.4, 0.86, 6.0, 7.4, 8.3], "optB88-vdW": [0.43, 0.85, 6.1, 7.5, 8.4], "RPBE": [0.11, 0.67, 8.0, 9.0, 9.7], "bonds_at_the_saddle": "C–H 1.65 Å", "log10_prefactor": 14.9}, {"step": "CH3NCH2* → CH3NCH2(g)", "rev-vdW-DF2": [1.5, 1.5, 1.5, 4.1, 5.9], "r²SCAN+rVV10": [1.66, 1.66, -0.2, 2.6, 4.6], "optB88-vdW": [1.52, 1.52, 1.3, 3.9, 5.7], "RPBE": [0.82, 0.82, 8.8, 10.0, 10.9], "log10_prefactor": 17.3}, {"step": "2 H* → H2*", "times": "2", "values": "as above"}, {"step": "H2* → H2(g)", "times": "2", "values": "as above"}]}]}, "competing_reactions": {"fastest_steps_of_each_reactant_and_ligand": {"Ni(dmap)2*": [{"step": "Ni(dmap)2* → Ni(dmap)* + dmap*", "values": "as above"}, {"step": "Ni(dmap)2* → Ni(CH3N(CH3)CH2C(CH3)O)(dmap)* + H*", "rev-vdW-DF2": [-0.62, 1.15, 2.6, 4.5, 5.8], "r²SCAN+rVV10": [-0.58, 1.13, 2.8, 4.6, 5.9], "optB88-vdW": [-0.43, 1.28, 1.3, 3.4, 4.8], "RPBE": [-0.24, 1.28, 1.3, 3.3, 4.8], "bonds_at_the_saddle": "C–H 1.63 Å", "log10_prefactor": 14.6}, {"step": "Ni(dmap)2* → Ni(CH3N(CH2)CH2CH(CH3)O)(dmap)* + H*", "rev-vdW-DF2": [-0.54, 1.11, 2.4, 4.2, 5.5], "r²SCAN+rVV10": [-0.54, 1.2, 1.4, 3.4, 4.8], "optB88-vdW": [-0.28, 1.19, 1.6, 3.5, 4.9], "RPBE": [0.04, 1.22, 1.2, 3.3, 4.7], "bonds_at_the_saddle": "C–H 1.58 Å", "log10_prefactor": 14.0}, {"step": "Ni(dmap)2* → Ni(dmap)2(g)", "rev-vdW-DF2": [2.64, 2.64, -8.8, -4.0, -0.7], "r²SCAN+rVV10": [3.05, 3.05, -13.1, -7.6, -3.7], "optB88-vdW": [2.81, 2.81, -10.5, -5.5, -1.9], "RPBE": [0.37, 0.37, 13.0, 13.1, 13.1], "log10_prefactor": 19.2}], "SiH3N(CH3)2*": [{"step": "SiH3N(CH3)2* → SiH2N(CH3)2* + H*", "values": "as above"}, {"step": "SiH3N(CH3)2* → N(CH3)2* + SiH3*", "rev-vdW-DF2": [-0.28, 0.89, 3.4, 5.1, 6.3], "r²SCAN+rVV10": [-0.41, 0.93, 3.0, 4.7, 6.0], "optB88-vdW": [-0.17, 0.89, 3.4, 5.1, 6.3], "RPBE": [-0.08, 1.05, 1.7, 3.7, 5.1], "bonds_at_the_saddle": "N–Si 2.17 Å", "log10_prefactor": 13.0}, {"step": "SiH3N(CH3)2* → SiH3N(CH3)2(g)", "rev-vdW-DF2": [2.26, 2.26, -4.7, -0.6, 2.3], "r²SCAN+rVV10": [2.56, 2.56, -7.9, -3.2, 0.0], "optB88-vdW": [2.16, 2.16, -3.6, 0.3, 3.0], "RPBE": [1.14, 1.14, 7.2, 9.2, 10.6], "log10_prefactor": 19.3}], "dmap*": [{"step": "dmap* → CH3N(CH2)CH2CH(CH3)O* + H*", "rev-vdW-DF2": [0.41, 1.04, 3.4, 5.1, 6.2], "r²SCAN+rVV10": [0.38, 1.0, 3.7, 5.3, 6.5], "optB88-vdW": [0.51, 1.12, 2.5, 4.3, 5.6], "RPBE": [0.53, 1.17, 1.9, 3.9, 5.2], "bonds_at_the_saddle": "C–H 1.73 Å", "log10_prefactor": 14.2}, {"step": "dmap* → CH3N(CH3)CH2C(CH3)O* + H*", "values": "as above"}]}, "the_precursor_alone": {"about": "One dose and purge of the precursor on the clean face at 400 °C, in rev-vdW-DF2's simulation.", "gases_given_off_less_taken_up_per_nm2": {"H2(g)": 21, "CH3N(CH3)CH2C(CH3)O(g)": 8.1, "Ni(dmap)2(g)": -6.2, "HCN(g)": 4.2, "CO(g)": 1.9, "CH4(g)": 0.66, "C2H2(g)": 0.27}, "left_on_each_nm2": {"Ni*": 2.5, "O*": 2.2, "SiOCH(CH2N(CH3)2)(CH3)*": 0.23}, "one_of_its_routes": "Ni(dmap)2(g) → Ni* + 2 CH3N(CH3)CH2C(CH3)O(g) + H2(g)", "steps": [{"step": "Ni(dmap)2(g) → Ni(dmap)2*", "values": "as above"}, {"step": "Ni(dmap)2* → Ni(dmap)* + dmap*", "values": "as above"}, {"step": "Ni(dmap)* → Ni(CH3N(CH3)CH2C(CH3)O)* + H*", "values": "as above"}, {"step": "Ni(CH3N(CH3)CH2C(CH3)O)* → Ni* + CH3N(CH3)CH2C(CH3)O*", "values": "as above"}, {"step": "dmap* → CH3N(CH3)CH2C(CH3)O* + H*", "values": "as above"}, {"step": "CH3N(CH3)CH2C(CH3)O* → CH3N(CH3)CH2C(CH3)O(g)", "times": "2", "values": "as above"}, {"step": "2 H* → H2*", "values": "as above"}, {"step": "H2* → H2(g)", "values": "as above"}]}, "by_thermodynamics": {"about": "Each reactant's most favourable overall reaction by itself or with the film, whatever its rate, among the calculated solids and this network's gases, by rev-vdW-DF2's free energy at 300 °C.", "Ni(dmap)2": {"reaction": "179/14 Ni2Si(s) + Ni(dmap)2(g) → 6/7 Ni31Si12(s) + 1/2 Si3N4(s) + SiO2(s) + 4 C(s) + 6 CH4(g)", "electronic energy, and free energy at 200, 300 and 400 °C with each gas at 1 bar, in eV": {"rev-vdW-DF2": [-9.28, -13.01, -13.67, -14.32], "r²SCAN+rVV10": [-9.88, -13.6, -14.26, -14.91], "optB88-vdW": [-10.15, -13.87, -14.53, -15.18], "RPBE": [-9.22, -12.95, -13.61, -14.25]}, "agreement": "The functionals agree on the sign at 300 °C, where they differ by up to 0.92 eV, or 7% of its mean size."}, "SiH3N(CH3)2": {"reaction": "SiH3N(CH3)2(g) → 1/4 Si3N4(s) + 1/4 SiC(s) + H2(g) + 7/4 CH4(g)", "electronic energy, and free energy at 200, 300 and 400 °C with each gas at 1 bar, in eV": {"rev-vdW-DF2": [-2.97, -3.84, -4.0, -4.16], "r²SCAN+rVV10": [-3.24, -4.11, -4.27, -4.43], "optB88-vdW": [-3.0, -3.87, -4.04, -4.19], "RPBE": [-2.63, -3.5, -3.66, -3.82]}, "agreement": "The functionals agree on the sign at 300 °C, where they differ by up to 0.61 eV, or 15% of its mean size."}}, "decomposition_in_the_gas": {"method": "Single points in Gaussian bases in our DFT code, on PBE0-D3(BJ) structures, for the single steps that a search with the learned potential OrbMol-v2 found likeliest. Saddles have transition-state theory's rates, and bonds that break without one a ceiling, from rejoining at every collision. The rates are for 10 Pa of the vapour in 100 Pa of N2, and are forward ones alone, so less is lost where the products rejoin. Surfaces, chains and routes of several steps aren't counted, and can be far faster. Against 5 measured rates of silanes' and aluminium alkyls' eliminations at high pressure, the rates were off by a mean factor of 18.1 in ωB97M-V, 19.8 in PBE0-D3(BJ) and 86.0 in r²SCAN-D4. As free-energy barriers, in ωB97M-V, 8 differences between them of over 0.2 eV (0.68 on average) were 29% off, and 100% had the right sign. So ωB97M-V missed our pass mark (tenfold, with differences under 50% off and 85% right in sign). No transition metal's rate was checked, nor the slowing at low pressure. These rates aren't in the simulation.", "Ni(dmap)2": {"fastest_at_400_°C": "Ni(dmap)2 → NiH(dmap) + CH3N(CH3)CH2C(CH3)O", "doubts": ["Some of these results are doubtful; see the notes after them."], "log10 of the calculated channels' forward rate per second at 200, 300 and 400 °C": {"ωB97M-V": [-4.7, -1.4, 0.9], "PBE0-D3(BJ)": [-3.3, -0.3, 1.9], "r²SCAN-D4": [-3.3, 0.2, 2.5], "ωB97M(2)": [-8.7, -3.2, 0.1], "CCSD(T)": [-6.8, -1.6, 0.8]}, "notes_on_the_results": {"doubts": ["The total lacks Ni(dmap)2 → Ni(dmap)(CH3) + CH3N(CH3)CH2CHO, which has no rate but may be faster.", "The fastest channel, Ni(dmap)2 → NiH(dmap) + CH3N(CH3)CH2C(CH3)O, needs a change of spin, so its real rate may be lower by many powers of ten.", "ωB97M-V's energy of Ni(dmap)2 → NiH(dmap) + CH3N(CH3)CH2C(CH3)O is 44 kJ/mol below CCSD(T)'s 293 (both electronic), so the main value is unsure.", "The energy of Ni(dmap)2 → NiH(dmap) + CH3N(CH3)CH2C(CH3)O by ωB97M(2) lies 49 kJ/mol outside the other functionals' 243 to 262 (all electronic). Either side may be wrong."]}}, "SiH3N(CH3)2": {"fastest_at_400_°C": "SiH3N(CH3)2 → SiHN(CH3)2 + H2", "log10 of the calculated channels' forward rate per second at 200, 300 and 400 °C": {"ωB97M-V": [-14.8, -9.8, -6.3], "PBE0-D3(BJ)": [-13.4, -8.7, -5.3], "r²SCAN-D4": [-12.9, -8.3, -4.9], "ωB97M(2)": [-15.8, -10.6, -7.0], "CCSD(T)": [-15.0, -10.0, -6.5]}}}}, "simulated_growth": {"about": "Simulated every 25 °C. Growth is the metal's atoms a nm² in the last cycle, and counts from 0.15. It's unlimited, as in chemical vapour deposition, if it's over 30 or if a dose of the precursor by itself still deposits over a quarter as much after 200 to 1,900 s of it, on the shared steps, which lack any traps or routes that this cycle's add. That deposit may then still be changing, by tenfold or more. What one reactant deposits otherwise is named at about that share, and etching is a net loss of the metal. Such rates assume an endless supply of gas. Self-limited growth needn't be saturated, since the cycle may clear the residues that stop a reactant by itself. A window is where growth is self-limited, the metal's share of the deposit is within 9 at.% of the film's, the precursor doesn't go on depositing with its residues, and no foreign solid is named. One is named only if it's favoured at the end of every dose (in unlimited growth, of the precursor's), among the elements and the incomplete set of compounds, nearly all binary, that were calculated. The face also has to hold over one atom a nm² of each of its foreign elements, even if only in whole ligands, so a solid may be favoured within a window too. Of several, the one that gains most for each of its atoms is named, though another may be more stable. Where the cycles swing, and no solid passes that test in all of them, one that passes it in over half of them is named. Wherever growth passed those tests as self-limited, up to five cycles were also run with the precursor's dose 100 times as long, and likewise with that of any co-reactant with Al or Zn. The precursor's part of a deposit is its metal, and that co-reactant's is all the rest. Unless that part was then under 4.5 atoms a nm², or under 7.5 times the usual growth, whole runs followed with the dose 10 and 100 times as long, and one that swings gives its mean. A rise from one length to the next is steep if each usual dose's length adds over 0.15 atoms a nm², and over a quarter of the usual growth. Growth doesn't count as self-limited where that part passes 45 atoms a nm² (80 for the precursor on a metal, with a co-reactant of Si or B, or with one of Al or Zn where the precursor alone deposits under 0.15) with or after a steep rise, even if it then levels off. Where the hundredfold dose gave under 45, but over 13.5 and over 22.5 times the usual growth, a dose 1,000 times as long was run too, which counts only if its own rise is steep. All those runs start from the clean face, which a longer dose can poison sooner, so a rise can be missed. The amounts are given up to 400 °C, and not for the further runs. All four functionals put every checked deposition from a halide, a carbonyl or RuO4 too far uphill, by about half of its enthalpy's mean size, so a lack of growth, or etching, may be false even where they agree.", "doubt": "Any metal from the precursor by itself grows at this compound face's rates, though it would soon cover the face, so such growth may be false. The precursor's carbon has no sink in the model's main runs, so any that stays shuts the face, and limits the growth by assumption. A lack of deposition by the precursor alone, or a window's upper end, is therefore no sign that it's stable. In the other limit, if its carbon can also become graphite with no barrier, which may be too easy, the precursor alone first goes on depositing at 425 °C in rev-vdW-DF2. Only bare C atoms and chains become graphite, so any other fragments can jam the face, and delay that by over 100 K. Near or below the simulated amounts of Si*, DFT's layers rebuild the face or react, so their saturation is unsure, and a real face may go on reacting.", "rev-vdW-DF2": {"°C": [100, 150, 200, 250, 300, 350, 400], "Ni in a cycle": [0, 0, 0.014, 0, 0, 0.014, 0.12], "Si in a cycle": [0, 0, 0.028, 0, 0, 0.029, 0.24], "Ni from the precursor alone, with no sink for its carbon": [0, 0, 0.026, 0, 0, 0], "Ni from the precursor alone, if its residues can form solids, and its carbon graphite, with no barrier": [0, 0, 0.027, 0, 0, 0, 0.051], "still_changing_in_the_last_cycle": "175 to 200 °C", "earlier_cycles_that_did_grow_where_the_last_doesn't,_if_ten_or_more": {"375 °C": 10}, "where_the_layer_swings_from_cycle_to_cycle_so_that_the_last_ones'_mean_is_given": "450 °C", "C left in broken ligands by its first dose": [16, 13, 12, 14], "at_400_°C_where_the_cycles_give_no_growth": {"left_on_each_nm2": {"CHCHC*": 5.2, "C2*": 0.32}, "most_limiting_step": "dmap* → CH3N(CH3)CH2C(CH3)O* + H*, in the dose and purge of Ni(dmap)2. Its barrier on the bare face is 1.10 eV. Made ten times faster both ways, it raises the growth a few cycles later from 0.12 to 0.35, the most of 37 tried that pile up no residue. Over the last 20 of 200 more cycles the mean growth is 0.35 with that haste, and 0.12 without."}}, "r²SCAN+rVV10": {"°C": [100, 150, 200, 250, 300, 350, 400], "Ni in a cycle": [0, 0, 0, 0.01, 0.018, 0, 0.0088], "Si in a cycle": [0, 0, 0, 0.021, 0.036, 0, 0.018], "Ni from the precursor alone, with no sink for its carbon": [0, 0, 0, 0, 0, 0, 0], "Ni from the precursor alone, if its residues can form solids, and its carbon graphite, with no barrier": [0, 0.015, 0.015, 0.012, 0.013, 0.014, 0.021], "still_changing_in_the_last_cycle": "125 to 150 and 375 °C", "earlier_cycles_that_did_grow_where_the_last_doesn't,_if_ten_or_more": {"400 °C": 16}, "C left in broken ligands by its first dose": [16, 14, 14, 13, 14, 14, 14], "at_400_°C_where_the_cycles_give_no_growth": {"left_on_each_nm2": {"CHCHC*": 5.4, "C2*": 0.058}, "most_limiting_step": "Ni(dmap)2* → Ni(dmap)* + dmap*, in the dose and purge of Ni(dmap)2. Its barrier on the bare face is 0.63 eV. Made ten times faster both ways, it raises the growth a few cycles later from 0.0088 to 0.018, the most of 37 tried that pile up no residue. Over the last 20 of 200 more cycles the mean growth is 0.016 with that haste, and 0.0088 without."}}, "optB88-vdW": {"°C": [100, 150, 200, 250, 300, 350, 400], "Ni in a cycle": [0, 0, 0.015, 0, 0, 0.0084, 1.1], "Si in a cycle": [0, 0, 0.03, 0, 0, 0.017, 2.2], "Ni from the precursor alone, with no sink for its carbon": [0, 0, 0.027, 0, 0, 0, 0.058], "Ni from the precursor alone, if its residues can form solids, and its carbon graphite, with no barrier": [0, 0, 0.029, 0, 0, 0, 0.048], "still_changing_in_the_last_cycle": "50 and 175 to 200 °C", "earlier_cycles_that_did_grow_where_the_last_doesn't,_if_ten_or_more": {"200 °C": 11}, "where_the_layer_swings_from_cycle_to_cycle_so_that_the_last_ones'_mean_is_given": "450 to 475 °C", "C left in broken ligands by its first dose": [16, 14, 11, 14], "at_375_°C_where_the_cycles_give_no_growth": {"most_limiting_step": "CHCHC* → CHC* + CH*, in the dose and purge of SiH3N(CH3)2. Its barrier on the bare face is 1.92 eV. Made ten times faster both ways, it raises the growth a few cycles later from 0.042 to 1.7, the most of 32 tried that pile up no residue. Over the last 20 of 200 more cycles the mean growth is 0.37 with that haste, and 0.044 without."}}, "RPBE": {"outcomes": {"50 to 75 °C": "no growth of Ni2Si", "100 to 650 °C": "no growth of Ni2Si, with solid C favoured"}, "°C": [100, 150, 200, 250, 300, 350, 400], "Ni in a cycle": [0, 0, 0, 0.0065, 0.0091, 0, 0], "Si in a cycle": [0.0077, 0.0069, 0.0089, 0.013, 0.018, 0.006, 0], "Ni from the precursor alone, with no sink for its carbon": [0, 0, 0, 0, 0.0057, 0, 0], "Ni from the precursor alone, if its residues can form solids, and its carbon graphite, with no barrier": [0, 0, 0, 0, 0, 0.0092, 0], "still_changing_in_the_last_cycle": "300 to 400 °C", "C left in broken ligands by its first dose": [0.0094, 0.024, 0.034, 0.042, 0.054, 0.065, 0.071], "at_400_°C_where_the_cycles_give_no_growth": {"left_on_each_nm2": {"C2*": 0.99}, "most_limiting_step": "Ni(dmap)2* → Ni(dmap)* + dmap*, in the dose and purge of Ni(dmap)2. Its barrier on the bare face is 0.52 eV. Made ten times faster both ways, it raises the growth a few cycles later from 0.0017 to 0.0091, the most of 30 tried that pile up no residue. Over the last 20 of 200 more cycles the mean growth is 0.0047 with that haste, and 0.00084 without."}}, "rev-vdW-DF2, if every adsorbate crowds every other": {"50 to 225 °C": "no growth of Ni2Si, with solid SiO2 favoured", "250 to 350 °C": "no growth of Ni2Si", "375 to 400 °C": "no growth of Ni2Si, with solid C favoured", "425 °C": "no growth of Ni2Si, with solid C favoured; the precursor by itself deposits more if its residues can form Ni3C (which is unstable to its elements at 300 °C, and so stands for an impure film)", "450 °C": "no growth of Ni2Si, with solid C favoured", "475 °C": "no growth of Ni2Si; the precursor by itself deposits more if its residues can form Ni3C (which is unstable to its elements at 300 °C, and so stands for an impure film)", "500 to 525 °C": "no growth of Ni2Si", "550 to 600 °C": "no growth of Ni2Si; the precursor by itself deposits more if its residues can form Ni3C (which is unstable to its elements at 300 °C, and so stands for an impure film)", "625 to 650 °C": "no growth of Ni2Si"}}, "one_simulated_cycle": {"about": "Cycle 36 of rev-vdW-DF2's simulation at 400 °C, on each nm². Only the largest amounts are given.", "doses": [{"dose": "Ni(dmap)2", "gases_given_off_less_taken_up": {"CH3N(CH3)CH2C(CH3)O(g)": 0.22, "H2(g)": 0.19, "Ni(dmap)2(g)": -0.12, "HCN(g)": 0.019, "CO(g)": 0.019, "C2H2(g)": 0.016}, "left_after_its_purge": {"Si*": 15, "CHCHC*": 5.2, "C2*": 0.31}, "change_in_solids": {"NiSi2(s)": 0.099}}, {"dose": "SiH3N(CH3)2", "gases_given_off_less_taken_up": {"H2(g)": 0.56, "SiH3N(CH3)2(g)": -0.24, "CH3NCH2(g)": 0.18, "HCN(g)": 0.053, "C2H2(g)": 0.04}, "left_after_its_purge": {"Si*": 15, "CHCHC*": 5.2, "C2*": 0.32}, "change_in_solids": {}}]}, "simulated_window_up_to_400_°C": {"rev-vdW-DF2": "none", "r²SCAN+rVV10": "none", "optB88-vdW": "none", "RPBE": "none", "agreement": "No functional has one.", "rev-vdW-DF2, if every adsorbate crowds every other": "none", "self-limited growth, without the window's other conditions": {"rev-vdW-DF2": "none", "r²SCAN+rVV10": "none", "optB88-vdW": "400 °C", "RPBE": "none"}}}